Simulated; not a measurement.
{"formula": "Ba3HfF10", "space_group": "Cmcm", "property": "Seebeck coefficient against doping and temperature", "of": {"carriers": "holes"}, "method": {"name": "Boltzmann equation at a constant relaxation time, on r²SCAN's bands with spin–orbit coupling", "program": "The DFT code and BoltzTraP2 26.3.1", "known_error": "In our only tests with gaps over 1 eV in r²SCAN, on three oxides and TiCoSb, whose gaps reach 2.2 eV, it fell short of all 14 measured coefficients, typically by a third. Our checks add no k-points between the lines that a note describes, so a value can occasionally be off by several times what they show, above all where many bands cross near an edge, as in a supercell."}, "notes": ["Each mass is that of one parabolic band with as many holes and the same conductivity or Seebeck coefficient.", "The values without an axis are for grains of all orientations side by side.", "While one sign of carrier conducts, the coefficient depends on how the relaxation time changes with energy, and not on its length. The second set of values has scattering in proportion to the density of states, which in doped crystals missed measurements by more, nearly always falling short, and sometimes had the wrong sign.", "Doping only moves the Fermi level in the static crystal's bands, which is crude at 10²¹ per cm³. Phonon drag and polarons are left out, and whether the crystal can be so doped or so heated isn't calculated.", "The remaining notes are on the crystal's structure and ground state.", "The gap of a halide in r²SCAN is typically 25 to 35% too narrow, by our tests."], "caution": "Some of these results are doubtful; see the notes after them.", "values": {"net_doping_per_cm3": [1e+18, 1e+19, 1e+20, 1e+21], "seebeck_coefficient_microvolt_per_K": {"300 K": [778, 579, 382, 189], "600 K": [841, 642, 444, 246], "900 K": [876, 678, 479, 281]}, "seebeck_coefficient_with_scattering_by_density_of_states_microvolt_per_K": {"300 K": [730, 532, 335, 146], "600 K": [816, 618, 420, 224], "900 K": [859, 660, 462, 265]}, "seebeck_coefficient_by_axis_microvolt_per_K": {"a": {"300 K": [812, 614, 416, 226], "600 K": [862, 664, 465, 266], "900 K": [891, 692, 494, 295]}, "b": {"300 K": [787, 589, 391, 196], "600 K": [836, 637, 439, 239], "900 K": [872, 674, 476, 277]}, "c": {"300 K": [760, 561, 363, 168], "600 K": [830, 631, 433, 236], "900 K": [867, 669, 470, 272]}}, "conductivity_over_relaxation_time_1e18_per_ohm_m_s": {"300 K": [0.0016, 0.016, 0.15, 1.4], "600 K": [0.00087, 0.0087, 0.087, 0.81], "900 K": [0.00061, 0.0061, 0.06, 0.58]}, "conductivity_over_relaxation_time_by_axis_1e18_per_ohm_m_s": {"a": {"300 K": [0.0012, 0.012, 0.12, 1.1], "600 K": [0.00082, 0.0082, 0.081, 0.79], "900 K": [0.00062, 0.0062, 0.062, 0.6]}, "b": {"300 K": [0.00084, 0.0084, 0.083, 0.76], "600 K": [0.00047, 0.0047, 0.047, 0.44], "900 K": [0.00032, 0.0032, 0.032, 0.3]}, "c": {"300 K": [0.0027, 0.027, 0.26, 2.2], "600 K": [0.0013, 0.013, 0.13, 1.2], "900 K": [0.00088, 0.0088, 0.088, 0.83]}}, "fermi_level_below_the_valence_band_top_eV": {"300 K": [-0.18, -0.12, -0.06, 0.0], "600 K": [-0.42, -0.3, -0.18, -0.06], "900 K": [-0.68, -0.5, -0.32, -0.14]}, "conductivity_mass_in_electron_masses": {"300 K": [18, 18, 18, 21], "600 K": [32, 32, 32, 35], "900 K": [46, 46, 47, 49]}, "seebeck_mass_in_electron_masses": {"300 K": [9.0, 9.0, 9.0, 8.7], "600 K": [7.4, 7.4, 7.3, 7.1], "900 K": [6.5, 6.5, 6.4, 6.3]}, "highest_power_factor_over_relaxation_time_1e10_W_per_m_K2_s": {"300 K": 4.9, "600 K": 4.9, "900 K": 4.6}, "doping_at_that_power_factor_per_cm3": {"300 K": 1e+21, "600 K": 1e+21, "900 K": 1e+21}, "seebeck_coefficient_at_that_power_factor_microvolt_per_K": {"300 K": 189, "600 K": 246, "900 K": 281}, "gap_of_these_bands_eV": 7.4}, "structure": {"cell": {"a": 10.964, "b": 13.302, "c": 6.084}, "sites": [["Ba", "4c", 0, 0.1117, 0.25], ["Ba", "8g", 0.2133, 0.3884, 0.25], ["Hf", "4c", 0, 0.68, 0.25], ["F", "8e", 0.1387, 0, 0], ["F", "8f", 0, 0.3976, 0.0394], ["F", "8g", 0.1621, 0.5961, 0.25], ["F", "16h", 0.1165, 0.2315, 0.5412]], "relaxed_in": "r²SCAN", "starting_structure": "a guess, made by putting other elements into another crystal's structure, and relaxing or resizing it with learned potentials"}, "ground_state": {"method": "r²SCAN", "program": "dft", "energy_above_hull_meV_per_atom": 4, "magnetic_order": "none"}, "notes_on_the_results": {"notes": ["The holes are so heavy that they may hop rather than move in bands, which the calculation assumes.", "The bands have a gap of 7.40 eV, against a gap of 7.41 eV without spin–orbit coupling.", "Within 0.3 eV of their top, the valence bands have maxima at the zone-boundary point k = (0, 1, 0) (one valley), at the zone-boundary point k = (0, 1, 0.5) (one valley, 0.04 eV lower), at a point near k = (0.73, 0.02, 0.3) (2 valleys, 0.08 eV lower), at Γ (one valley, 0.13 eV lower) and further off at other points. Here k is in the reciprocal axes of the conventional cell. Valleys with a barrier of under 15 meV between them count as one. Where two bands cross, the interpolation can make the crossing look like a valley.", "The sums count the calculated bands' states within 1.2 eV of the band edges, with BoltzTraP2's limit on the Fermi function's argument (fd._FD_XMAX) set to 60. For the second set, our script finds the mean squared velocity at each energy in bins of 0.005 meV, on up to eight randomly shifted k-meshes.", "BoltzTraP2 interpolated the bands from 418 k-points that symmetry leaves distinct, and misses further points near the edges by about 1 meV. The crystal's lattice planes lie up to 8.5 Å apart, so each k-point near a band edge was put on a line of 16 across the zone, at right angles to those planes. As a check, the sums were repeated with lines of half as many, with other random shifts. That changes the given tables of Seebeck coefficients and conductivities by 3% or less, with a coefficient's size taken as at least 86 μV/K and at most 500.", "The highest power factor is sought among the dopings of 10¹⁷ to 10²¹ per cm³ that give the coefficient the carriers' own sign, and leave the Fermi level within 0.5 eV of the gap. At 300, 600 and 900 K it is still rising at one of those limits."]}, "run_times": {"this_property": ["r²SCAN+SOC single point with band energies, 2 runs (28 atoms, 24 k-points): 47 s (bands at 24 k-points) and 55 s (bands at 28 k-points) on 16 vCPUs (Intel Xeon).", "r²SCAN+SOC single point with band energies, 3 runs (28 atoms, 24 k-points, bands at 132 k-points): 95 s to 4.1 min each on 16 vCPUs (Intel Xeon), summing to 8.1 min.", "BoltzTraP2, band interpolation and Boltzmann transport, 2 runs (28 atoms, 36 bands): 24 s (418 irreducible k-points) and 27 s (210 irreducible k-points) on 4 vCPUs (AMD EPYC).", "BoltzTraP2, band interpolation and search for valleys (28 atoms, 36 bands, 28 irreducible k-points): 2 s on 4 vCPUs (AMD EPYC).", "Together these used 2.7 vCPU-hours."]}}